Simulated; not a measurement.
{"formula": "Si2Te3S", "space_group": "Cm", "property": "orbital make-up of the electronic states", "method": {"name": "r²SCAN+rVV10, with Löwdin's projections of the states", "program": "our DFT code", "known_error": "In our tests on 61 crystals, our DFT code and VASP agreed within 0.05 eV on a centre and 1 point on a share nine times in ten, but another choice of orbitals often changes a share by 10 to 60% of itself, and typically moves a centre by 0.1 eV, or by 0.3 for an early metal's d and 0.7 for a metal's p."}, "notes": ["Our DFT code projects the states on free atoms' orbitals, made orthogonal by Löwdin's method, and our own script averages over energy, so counts and shares are approximate.", "A shell's centre is the mean energy of the middle 80% of its filled states, over all its element's atoms, and its marks are the means around their 10% and 90% points. Its count includes its share of the bonds, so a formally empty shell has one too.", "Energies are from the valence-band top, and states are counted down to −17 eV. A shell may have gaps between its marks, so its centre is a mean and needn't be a level. Weight in a distant band can pull a mark far out, and the centre too.", "The shares of the highest filled and the lowest empty state are means over any states that are degenerate with them. Those within 0.3 eV can differ, since a flatter band nearby can outweigh that state.", "The rest of the states lies in shells that aren't named, such as most elements' outer s, or in no orbital, as between the atoms.", "These states are calculated without spin–orbit coupling, which would split Te 5p.", "The remaining notes are on the crystal's structure and ground state.", "Without spin–orbit coupling, a narrow gap in r²SCAN+rVV10 of a compound of Sb, Te, Hg or Tl can be too wide as well as too narrow."], "values": {"filled_shells": {"Si 3p": {"electrons_per_atom": 2.4, "centre_eV": null, "lower_mark_eV": null, "upper_mark_eV": -2.0}, "Te 5s": {"electrons_per_atom": 1.8, "centre_eV": -10.51, "lower_mark_eV": -12.3, "upper_mark_eV": -5.1}, "Te 5p": {"electrons_per_atom": 4.2, "centre_eV": -2.17, "lower_mark_eV": -5.5, "upper_mark_eV": -0.5}, "S 3p": {"electrons_per_atom": 4.5, "centre_eV": -3.41, "lower_mark_eV": -6.9, "upper_mark_eV": -1.3}}, "shares_within_0.3_eV_of_the_valence_band_top_percent": {"Te 5p": 89, "S 3p": 7, "Si 3p": 1, "Te 5s": 1, "the rest": 2}, "shares_within_0.3_eV_of_the_conduction_band_bottom_percent": {"Te 5p": 50, "S 3p": 7, "Si 3p": 6, "the rest": 37}, "shares_of_the_highest_filled_state_percent": {"Te 5p": 90, "S 3p": 8, "Si 3p": 1, "Te 5s": 1, "the rest": 1}, "shares_of_the_lowest_empty_state_percent": {"Te 5p": 51, "S 3p": 8, "Si 3p": 2, "the rest": 38}}, "structure": {"cell": {"a": 11.691, "b": 6.172, "c": 6.511, "beta": 122.79}, "sites": [["Si", "4b", 0, 0.2403, 0], ["Te", "2a", 0.1334, 0, 0.366], ["Te", "2a", 0.3617, 0, 0.0793], ["Te", "2a", 0.6264, 0, 0.8926], ["S", "2a", 0.894, 0, 0.717]], "relaxed_in": "r²SCAN+rVV10", "starting_structure": "a calculated one from the Open Quantum Materials Database"}, "ground_state": {"method": "r²SCAN+rVV10", "program": "our DFT code", "energy_above_hull_meV_per_atom": 52, "magnetic_order": "none"}, "notes_on_the_results": {"notes": ["Part of Si 3p lies far down, among the s bands, which pull its lower mark down to −12.2 eV, and can pull its centre too, which comes out at −5.38 eV, so neither is given as a value."]}, "run_times": {"this_property": ["Our DFT code, r²SCAN+rVV10 single point with density of states (6 atoms, 6×6×6 k-mesh, 1,210-point k-mesh for the density of states): 27 s on 16 vCPUs (AMD EPYC)."]}}